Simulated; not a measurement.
{"formula": "RbAuTe", "space_group": "Pmma", "property": "band gap", "method": {"name": "HSE06, without phonons or spin–orbit coupling, but for the values that name the coupling", "program": "dft", "known_error": "In our tests on 150 semiconductors to which it gave 1 to 4 eV, HSE06 missed the measured gap by 0.3 eV on average, and was up to about 1 eV too narrow in ionic ones."}, "notes": ["The change that spin–orbit coupling makes to the gap is from HSE06 made self-consistent with it.", "In our tests on 16 gaps under 4 eV, HSE06 with the coupling was 0.2 eV narrower than measured on average, and it can be 1 eV narrower in an ionic crystal."], "structure": {"cell": {"a": 5.821, "b": 5.03, "c": 7.258}, "sites": [["Rb", "2e", 0.25, 0, 0.2913], ["Au", "2b", 0, 0.5, 0], ["Te", "2f", 0.25, 0.5, 0.6991]], "relaxed_in": "r²SCAN+rVV10", "starting_structure": "a measured one from the Crystallography Open Database"}, "values": {"band_gap_eV": 1.52, "gap_type": "direct", "valence_top_at": "Γ", "conduction_bottom_at": "Γ", "least_direct_gap_eV": 1.52, "band_gap_with_spin_orbit_eV": 1.4, "least_direct_gap_with_spin_orbit_eV": 1.4}, "ground_state": {"method": "r²SCAN+rVV10", "program": "dft", "energy_above_hull_meV_per_atom": 0, "band_gap_eV": 1.17, "band_gap_with_spin_orbit_eV": 1.03, "magnetic_order": "none"}, "run_times": {"this_property": ["HSE06 single point with band energies (6 atoms, 90 k-points, bands at 1 k-point): 23 s on 16 vCPUs (AMD EPYC).", "HSE06 single point (6 atoms, 24 k-points): 9 s on 16 vCPUs (AMD EPYC).", "HSE06+SOC single point (6 atoms, 24 k-points): 35 s on 16 vCPUs (AMD EPYC).", "Together these used 18 vCPU-minutes."]}}